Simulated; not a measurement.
{"formula": "Ba2In2O5", "space_group": "Pmm2", "property": "piezoelectric response", "method": {"name": "r²SCAN, from the Berry phases and stresses of strained cells, the Born charges and the vibrations at Γ, at 0 K", "program": "dft", "known_error": "In our tests of r²SCAN on three crystals like wurtzite, d₃₃ was 2 to 20% from the measured one, and a soft crystal's coefficients, or those whose electrons' and atoms' parts largely cancel, can be much further off."}, "notes": ["The coefficients are the independent ones of one domain, in Voigt's notation, with x along a and y in the plane of a and b. e is for a held strain, and d for a free crystal. Both change sign in the inverted crystal.", "The remaining notes are on the crystal's structure and ground state.", "The gap of an oxide of Zn, Cd, In or tetravalent Sn in r²SCAN is often half the real one."], "caution": "The crystal's structure or ground state is in some doubt; see the notes after the results.", "structure": {"cell": {"a": 4.12, "b": 8.627, "c": 4.253}, "sites": [["Ba", "2g", 0, 0.2176, 0], ["In", "1c", 0.5, 0, 0.4905], ["In", "1d", 0.5, 0.5, 0.5727], ["O", "1a", 0, 0, 0.5058], ["O", "1b", 0, 0.5, 0.7631], ["O", "1c", 0.5, 0, 0.9905], ["O", "2h", 0.5, 0.2723, 0.4477]], "relaxed_in": "r²SCAN", "starting_structure": "a calculated one from the Alexandria database"}, "values": {"largest_longitudinal_e_C_per_m2": 0.62, "largest_longitudinal_d_pC_per_N": 6.7, "largest_shear_d_pC_per_N": 12.1, "size_of_hydrostatic_d_pC_per_N": 0.1, "largest_longitudinal_g_mV_m_per_N": 44.8, "largest_thickness_coupling_k2_percent": 1.6, "largest_shear_thickness_coupling_k2_percent": 4.4, "largest_clamped_film_e31f_C_per_m2": 0.88, "largest_harvesting_figure_GPa": 5.0, "e_C_per_m2": {"e15": 0.32, "e24": -0.52, "e31": 0.24, "e32": -0.71, "e33": 0.33}, "d_pC_per_N": {"d15": 6.0, "d24": -12.1, "d31": 2.5, "d32": -7.2, "d33": 4.8}, "elastic_constants_GPa": {"C11": 196, "C12": 84.3, "C13": 74.6, "C22": 177, "C23": 76.4, "C33": 144, "C44": 42.8, "C55": 53.2, "C66": 59.2}}, "ground_state": {"method": "r²SCAN", "program": "dft", "energy_above_hull_meV_per_atom": 60, "magnetic_order": "none"}, "notes_on_the_results": {"notes": ["The longitudinal e is largest in size along (x, y, z) = (0.00, 0.85, 0.53), at −0.62 C/m². Of that, +0.29 comes from the electrons with the atoms held, and −0.91 from the atoms' shifts.", "A plate's most nearly longitudinal thickness vibration has a coupling k² of up to 1.6%, with the plate's normal along (x, y, z) = (0.00, 0.83, 0.55). Along it, the static permittivity with the cell held is 16.2, and the stiffness against stretching is 168 GPa. A shear thickness vibration's k² is up to 4.4%, with the normal along b. Its motion is along (x, y, z) = (0.00, 0.00, 1.00), with an e of 0.52 C/m² in size and a stiffness at zero field of 42.8 GPa. The static permittivity along that normal is 15.6.", "In a film that its substrate holds in the plane, the transverse coefficient e₃₁,f, which is the charge on its faces for a stretch in the plane, is up to 0.88 C/m² in size, with the film's normal along c. With that normal, e₃₁,f is −0.88 C/m² for a stretch along (x, y, z) = (0.00, 1.00, 0.00), against +0.07 for one across that. Of the −0.88, +0.30 comes from the electrons with the atoms held, and −1.18 from the atoms' shifts. The harvesting figure e₃₁,f²/ε is up to 5.0 GPa, with the normal along c, where the film's relative permittivity is 17.5.", "In size, the largest longitudinal d is 6.7 pC/N, along (x, y, z) = (0.00, 0.86, 0.52). The largest voltage coefficient g of a plate with electrodes on its faces, which is d over the free crystal's permittivity, both along its normal, is 44.8 mV m/N, along (x, y, z) = (0.00, 0.86, 0.51). The largest shear coefficient of any cut is 12.1 pC/N in size, with the field along b, and the shear in a plane that contains the field. The hydrostatic coefficient, which is the polarisation that an equal pressure on all sides gives, is 0.1 pC/N in size. For a field along the polar axis, in whichever sense gives the larger result, the least of the three principal strain coefficients is −4.8 pC/N.", "The remaining notes are on the crystal's structure and ground state.", "Another structure of this formula, one from the Materials Project in space group Ima2, lies 59 meV per atom below the crystal."]}, "run_times": {"this_property": ["r²SCAN DFPT Γ-point phonons, permittivity and Born charges with their ground state (9 atoms, 100 k-points, further k-points of its own for the field's response): 29 s on 16 vCPUs (AMD EPYC).", "r²SCAN single point with Berry-phase polarisation, 7 runs (9 atoms, 256 k-points): 21 to 36 s each on 4 vCPUs (Intel Xeon), summing to 3.6 min.", "Together these used 22 vCPU-minutes."]}}